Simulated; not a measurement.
{"film": "amorphous In–Ga–Zn oxide (In:Ga:Zn = 5:1:3)", "defect": "a proton", "series": "Protons in whole cells of amorphous In–Ga–Zn oxides, from film to film", "method": "Plane-wave PAW DFT in our DFT code, at the one k-point (¼, ¼, ¼) and at the film's own fixed lattice. r²SCAN found the structures, with the middle of a smooth cutoff at 330 eV in the searches and then at 540 eV. HSE06, DD-PBE0 and HISS are single points at those structures, at 510 eV. DD-PBE0 has 1/ε∞ = 0.255 of exact exchange, by the film's calculated ε∞, and HISS is a double range-separated hybrid. An even number of electrons was relaxed without spin, and then tested for a lower magnetic state in r²SCAN, but not in the hybrids. \"HSE06, relaxed\" has each structure converged again in HSE06. The search alone was at the k-point (½, ½, ½). A site is named by the metals about its O in the perfect film. The proton was relaxed from three starts on every O, and from more on the lower ones, with no anneal of the film. The hydride was relaxed in holes throughout the cell, and again about the lowest. A minimum or a hop wasn't kept if its atoms that move over 0.5 Å are 20 or more, and form a chain across the cell, and so join their own images. A glass can relax for good when it's disturbed. So at low or limiting minima the defect was undone and the film relaxed, and any gain of over 0.05 eV was added back there, and at each minimum that is nearer to that film than to the first. That test can miss a gain, so a low site may still owe some of its depth to one. It can also find a gain that a form hadn't taken, which puts that form too high. At −1, H was also searched throughout the cell as a hydroxyl beside two electrons that metals trap, mostly by drawing two metals together as the O between them made way. That search was at (¼, ¼, ¼), and passed over any form whose undoing left the glass itself lower. Each such form has its own correction for images. It had no hops, so how fast it arises is unknown. Hops between those minima were then tried in rounds, the likeliest to carry the flow first, by nudged elastic bands or from guessed saddles, and each saddle was converged and relaxed down both sides. It gets the lesser of their gains, and lies no lower than either. A converged elastic band also joins its own ends, at its top, and a low one that failed to was run longer, with twice the images. A band can step over a narrow saddle or a gain, or pass through a minimum or a hop that spans the cell, and so may join its ends too low. The search paired only minima whose O lie within 3.5 Å in the perfect film, and tried at most two hops between two O. But the film can shift two O together, so a last stage also allowed pairs whose O lie further apart, and any hop that was guessed to be low. It tried those that were likely to lower the way across, in up to six rounds. The long-range barrier is the top of the lowest way that was found from a site to its own periodic image, over the cell's lowest site, without the zero-point energy. The diffusivity D is that of one defect in equilibrium on the whole periodic network, as the mean of three axes. The search aims at the lowest way in any direction, so D is often that of one channel, which repeats from cell to cell. Rates are from harmonic transition-state theory with quantum modes and no thermal expansion, times Skodje and Truhlar's tunnelling factor for a parabolic barrier. A prefactor is one saddle's rate divided by exp(−barrier/kT), so it includes the zero-point energy, which the barrier leaves out. Every method's rate has r²SCAN's prefactor, in which any other mode within 15 cm⁻¹ of zero counts as 15. The modes are the whole cell's, at the search's settings. A site's share of the time includes its vibrations' free energy, and a rate from the lowest site counts only for that site's share. Only the sites and saddles that matter most were converged at 540 eV, and have their own hybrids and modes. The rest keep the search's energies, moved as those moved on average, though a hybrid can reorder them by a few tenths of an eV. A linear fit of ours, of the hybrids' energies to interatomic distances, then picked any further minima of charge +1 that a hybrid might put under the lowest, and up to three of those were converged too. One was passed over if it lay in another relaxed film, or if its own or a neighbour's undoing showed a gain in r²SCAN, or by that fit one of over half its depth in a hybrid. No value is the fit's. It also picked saddles to converge, where their assumed heights made a hybrid's way across seem too low or too high. A step's free energy is never taken as lower than that of either end. Where unconverged minima more than halved D in that way, the weightiest were converged too. A missed hop would make D too low, and a missed deeper site too high. A real film also has rarer and deeper sites than one cell, and other defects that trap, so fewer defects should move more slowly there. A formation energy has the Fermi level at the same method's conduction edge, with the atoms at rest, counts O from ½O₂ and H from ½H₂, and has Kumagai and Oba's correction for a charge's images, as the mean over the cell's converged structures at that charge. The level is the Fermi level at which the lowest forms that were found at the two charges tie, wherever they lie in the cell. It's counted from that edge, so one in the gap is negative. D at the edge is for the Fermi level at the conduction edge, if the proton freely becomes the cell's lowest hydride or, where that was searched, its lowest hydroxyl beside two trapped electrons, which are assumed not to move. It counts H's own three modes in each. A hydride can in fact hop, which may raise it by several decades where the (+1/−1) level is in the gap, while a lower form at −1 would lower it. In, Ga and Zn count as bonded to O within 2.65, 2.35 and 2.5 Å, and to H within 2.45, 2.2 and 2.25. A bond to O is broken or made if it passes that by 0.15 Å on both sides.", "film's_making": "The film is modelled by 6 cubic, periodic and stoichiometric cells of 168 atoms, with no surface and no hydrogen of their own. A learned potential cooled each from a melt, at 10 K/ps from 1,900 to 700 K, at no pressure. 2 more of this film's cells were dropped for beginning to crystallise. r²SCAN relaxed the cells to zero pressure, though a cube keeps a shear stress of about 1 GPa, and aged them: it put a vacancy (neutral, and +2) or a proton at each O, or a hydride beside each metal atom, relaxed, undid that and relaxed again, and kept any form that was over 0.04 eV lower with no O–O or metal–metal bond. A wider search can still find lower ones. A sputtered or ALD film isn't made so, and its structure may differ.", "known_errors": "In six cells of different compositions, r²SCAN's search went on with more starts at every O and about 70% more hops, but within its limits on which minima it pairs. That moved the barrier by at most 0.04 eV (3%), and D at 300 °C by at most 0.4 of a decade. An anneal by a learned potential, of 32 ps at up to 900 K, then led to a deeper site in two, by 0.12 and 0.18 eV (9 and 15% of the barrier, and about a decade in D), or in all six, by up to 0.5, if changes that span the cell count. In 14 cells the lowest site and the two weightiest saddles were converged again in a cell eight times as large, in r²SCAN at the lower cutoff and with no new search. The heights of 27 saddles moved by 0.12 eV (root mean square; 9% of the mean barrier), and by up to 0.3, while 1 didn't converge. None of those cells was of lowered density. Some of a site's depth in a hybrid may be a gain of the film's that r²SCAN lacks. The remaining tests were of single hops in such films. At the full cutoff and with opposite finite differences, 12 hops' r²SCAN prefactors moved by 0.08 of a decade (root mean square; 20%), but the harmonic approximation itself wasn't tested. At the same structures, 31 r²SCAN barriers differed in VASP by 0.05 eV (root mean square; 6%). Against the RPA at the same structures, 36 barriers of defects with H were on average 12% lower in r²SCAN, and 7 to 8% in HSE06 and DD-PBE0, while HISS's scattered by 12%. For 24 of bare vacancies, the root mean square difference was 5% in HSE06 and DD-PBE0, 10% in r²SCAN and 14% in HISS.", "lab_check": "For H⁺ in crystalline In₂O₃, HSE06's diffusivity at 450 °C was 6 times the measured one, within our bar of 30 times, but its activation energy was 44% (0.21 eV) too high, which misses our bar of 25%. In amorphous InGaZnO₄, HSE06's diffusivity (a geometric mean of eight cells) was off from four measured ones by a factor of 12 (from the logarithms' root mean square), within the bar of 30, being about 12 times too low at 100 °C and 19 times too high at 400. Its activation energy was 54% (0.44 eV) over the slope through those four, which misses the bar of 25%, and the other methods' were 46 to 68% over. The search was widened after the first comparison, in which HSE06 had a factor of 14 and 61%. The four are from one study, by way of a later paper's figure, of films rich in H whose ratio we took to be 1:1:1, and don't lie on one line: deuterium's slope up to 200 °C is 0.89 eV, and H's from 300 °C is 1.29. In crystalline ZnO, where we set no bar as measured slopes disagree, HSE06's diffusivity at 300 °C was about 85 times two measured ones, which traps may lower. Models of films' anneals and transistors' drift that were built on like calculations have missed their tests against measurements.", "cell": {"name": "cell 1", "atoms": "In40 Ga8 Zn24 O96", "side_Å": 12.89, "film's_density_g/cm³": 6.31, "defects_per_cm³": "5e+20"}, "search": "432 relaxations and 370 tried hops (10 of them in the last stage) gave 362 minima and 222 saddles that were kept. Of those, 6 sites and 18 tops were converged at 540 eV and kept, which in r²SCAN at 300 °C have 97% of the defect's time and 76% of the resistance. The main ones are given.", "lowest_sites": [{"site": "O 95 (In2Zn)", "hydrogen": [{"nearest_O_Å": 0.978, "next_O_Å": 2.0, "between_those_O_Å": 2.96, "nearest_O's_metals": "In at 2.18 Å (6 O), Zn at 2.20 Å (6 O), In at 2.25 Å (6 O)", "Bader_charge_e": 0.58}], "film's_change": {"furthest_move": "Zn by 0.54 Å", "move_over_0.5_Å": "1 Zn", "bonds_broken": "1 Zn–O", "bonds_made": "1 Zn–O"}, "over_the_lowest_eV": {"r²SCAN": 0.0, "HSE06": 0.0, "DD-PBE0": 0.0, "HISS": 0.0, "HSE06, relaxed": 0.01}, "share_of_the_defect's_time_in_r²SCAN": {"100 °C": "57%", "400 °C": "44%"}}, {"site": "O 95 (In2Zn)", "hydrogen": [{"nearest_O_Å": 0.979, "next_O_Å": 1.98, "between_those_O_Å": 2.95, "nearest_O's_metals": "In at 2.18 Å (6 O), Zn at 2.21 Å (6 O), In at 2.25 Å (6 O)", "Bader_charge_e": 0.58}], "film's_change": {"furthest_move": "O by 0.28 Å"}, "over_the_lowest_eV": {"r²SCAN": 0.02, "HSE06": 0.0, "DD-PBE0": 0.0, "HISS": 0.02, "HSE06, relaxed": 0.0}, "share_of_the_defect's_time_in_r²SCAN": {"100 °C": "41%", "400 °C": "41%"}}], "lowest_way_across_in_r²SCAN": {"steps": 19, "sites": "O 126 (InGaZn2), O 136 (In2Zn2), O 167 (In3), O 85 (In3), O 95 (In2Zn), O 110 (In4), O 112 (In2Zn), O 126 (InGaZn2)"}, "limiting_steps": [{"step": "the film rearranges about the defect", "top": "a saddle", "sites": ["InGaZn2"], "H_moves_Å": 0.65, "film's_change": {"furthest_move": "Zn by 0.75 Å", "move_over_0.5_Å": "2 Zn", "bonds_broken": "1 Zn–O", "bonds_made": "2 Zn–O"}, "hydrogen": [{"nearest_O_Å": 1.016, "next_O_Å": 1.56, "between_those_O_Å": 2.53, "nearest_O's_metals": "Ga at 1.94 Å (4 O), Zn at 2.02 Å (5 O), In at 2.50 Å (6 O)", "Bader_charge_e": 0.61}], "atoms_within_3.5_Å_of_the_moving_H_xyz": "H 0.00 0.00 0.00; O -0.67 0.38 0.67; O 0.52 -0.58 -1.35; Zn -1.89 -0.45 -0.71; O 2.20 0.68 0.43; Ga -0.51 -0.71 2.27; Zn 1.78 -1.78 -0.32; In 1.69 1.16 -1.56; O -0.29 -2.29 1.44; In 0.99 1.96 1.66; O 0.67 2.82 -0.32; Zn -1.15 2.55 -1.04; O -2.11 1.04 -1.91; O 0.80 0.21 3.16; In -0.30 -2.38 -2.32; O -2.25 -2.21 -1.21", "imaginary_wavenumber_cm⁻¹": 54, "over_the_lowest_site_eV": {"r²SCAN": 1.05, "HSE06": 1.09, "DD-PBE0": 1.09, "HISS": 1.18, "HSE06, relaxed": 1.09}, "prefactor_from_r²SCAN's_lowest_site_THz": {"100 °C": 10.0, "200 °C": 8.7, "300 °C": 7.9, "400 °C": 7.3}, "share_of_the_network's_resistance_in_r²SCAN": {"100 °C": "16%", "400 °C": "5%"}}, {"step": "the proton moves to another O", "top": "a saddle", "sites": ["In2Zn2", "In2Zn2"], "H_moves_Å": 1.66, "film's_change": {"furthest_move": "Zn by 0.96 Å", "move_over_0.5_Å": "2 Zn", "bonds_broken": "1 In–O and 2 Zn–O", "bonds_made": "4 Zn–O"}, "hydrogen": [{"nearest_O_Å": 1.093, "next_O_Å": 1.39, "between_those_O_Å": 2.4, "nearest_O's_metals": "Zn at 2.08 Å (4 O), Zn at 2.12 Å (4 O), In at 2.17 Å (6 O), In at 2.35 Å (6 O)", "Bader_charge_e": 0.6}], "atoms_within_3.5_Å_of_the_moving_H_xyz": "H 0.00 0.00 0.00; O -0.44 -0.43 -0.90; O 1.02 0.72 0.62; Zn 0.85 -1.84 0.03; In 0.51 1.38 -1.63; O -1.93 0.75 1.21; Zn -2.44 -0.15 -0.40; In -0.11 2.09 1.86; Zn 2.47 -0.01 1.58; O -0.33 2.93 -0.14; O -1.26 -2.07 1.78; Ga -1.53 -0.49 2.60; O 1.84 -1.97 1.78; In -1.31 -2.32 -2.01; O 2.60 -1.91 -0.87; O -0.16 -3.32 -0.59; O 2.31 0.57 -2.44; O -0.18 0.40 3.47", "imaginary_wavenumber_cm⁻¹": 305, "over_the_lowest_site_eV": {"r²SCAN": 1.3, "HSE06": 1.42, "DD-PBE0": 1.43, "HISS": 1.65, "HSE06, relaxed": 1.4}, "prefactor_from_r²SCAN's_lowest_site_THz": {"100 °C": 2200.0, "200 °C": 1100.0, "300 °C": 740.0, "400 °C": 560.0}, "share_of_the_network's_resistance_in_r²SCAN": {"100 °C": "5%", "400 °C": "14%"}}, {"step": "the proton moves to another O", "top": "a saddle", "sites": ["InGaZn2", "In2Zn2"], "H_moves_Å": 0.47, "film's_change": {"furthest_move": "Zn by 0.61 Å", "move_over_0.5_Å": "1 Zn", "bonds_broken": "1 Zn–O", "bonds_made": "1 Zn–O"}, "hydrogen": [{"nearest_O_Å": 1.178, "next_O_Å": 1.25, "between_those_O_Å": 2.42, "nearest_O's_metals": "Ga at 1.90 Å (4 O), Zn at 2.00 Å (4 O)", "Bader_charge_e": 0.61}], "atoms_within_3.5_Å_of_the_moving_H_xyz": "H 0.00 0.00 0.00; O -0.69 0.44 0.85; O 0.64 -0.43 -0.98; Zn -2.12 -0.41 -0.27; Zn 1.86 -1.68 0.02; In 1.82 1.33 -1.18; Ga -0.45 -0.55 2.45; O 2.30 0.84 0.79; O -0.22 -2.19 1.76; O -2.10 1.09 -1.55; Zn -1.07 2.53 -0.69; In -0.25 -2.22 -1.98; O 0.74 2.94 0.01; In 1.05 2.09 1.99; O -2.13 -2.14 -0.94; O 0.93 -3.28 -0.58", "imaginary_wavenumber_cm⁻¹": 516, "over_the_lowest_site_eV": {"r²SCAN": 1.04, "HSE06": 1.06, "DD-PBE0": 1.07, "HISS": 1.15, "HSE06, relaxed": 1.07}, "prefactor_from_r²SCAN's_lowest_site_THz": {"100 °C": 450.0, "200 °C": 230.0, "300 °C": 150.0, "400 °C": 110.0}, "share_of_the_network's_resistance_in_r²SCAN": {"100 °C": "11%", "400 °C": "6%"}}, {"step": "the proton turns on its O", "top": "a saddle", "sites": ["InGaZn2"], "H_moves_Å": 2.13, "film's_change": {"furthest_move": "O by 0.60 Å", "move_over_0.5_Å": "2 O", "bonds_made": "1 Zn–O"}, "hydrogen": [{"nearest_O_Å": 0.966, "next_O_Å": 2.2, "between_those_O_Å": 3.03, "nearest_O's_metals": "Ga at 1.97 Å (4 O), Zn at 2.00 Å (4 O), Zn at 2.12 Å (5 O)", "Bader_charge_e": 0.57}], "atoms_within_3.5_Å_of_the_moving_H_xyz": "H 0.00 0.00 0.00; O -0.73 -0.40 0.50; Zn -1.27 -1.24 -1.24; O 0.90 1.92 -0.60; O 0.66 -1.46 -1.67; In 1.39 1.20 1.42; O 2.34 -0.27 0.08; Ga -0.23 -1.48 2.06; Zn -0.95 2.01 -1.38; In 1.77 0.27 -2.09; O -1.80 0.36 -2.22; Zn -2.59 0.25 1.29; O 1.11 -0.53 2.86; O -0.31 1.99 2.39; O -2.37 2.04 -0.10; Zn 1.95 -2.44 -0.45; O 0.01 -3.04 1.22; O -1.77 -0.79 2.81", "imaginary_wavenumber_cm⁻¹": 308, "over_the_lowest_site_eV": {"r²SCAN": 1.15, "HSE06": 1.26, "DD-PBE0": 1.26, "HISS": 1.39, "HSE06, relaxed": 1.27}, "prefactor_from_r²SCAN's_lowest_site_THz": {"100 °C": 33.0, "200 °C": 30.0, "300 °C": 28.0, "400 °C": 28.0}, "share_of_the_network's_resistance_in_r²SCAN": {"100 °C": "10%", "400 °C": "3%"}, "sets_the_barrier_in": ["r²SCAN"]}, {"step": "the proton turns on its O", "top": "a saddle", "sites": ["InGaZn2"], "H_moves_Å": 2.12, "film's_change": {"furthest_move": "O by 0.62 Å", "move_over_0.5_Å": "2 O", "bonds_broken": "1 In–O", "bonds_made": "1 In–O and 1 Zn–O"}, "hydrogen": [{"nearest_O_Å": 0.965, "next_O_Å": 2.23, "between_those_O_Å": 3.06, "nearest_O's_metals": "Ga at 1.97 Å (4 O), Zn at 1.99 Å (4 O), Zn at 2.15 Å (5 O)", "Bader_charge_e": 0.56}], "atoms_within_3.5_Å_of_the_moving_H_xyz": "H 0.00 0.00 0.00; O -0.76 -0.40 0.44; Zn -1.25 -1.21 -1.31; O 0.87 1.96 -0.59; O 2.29 -0.21 0.13; In 1.32 1.24 1.45; O 0.69 -1.37 -1.77; Ga -0.29 -1.50 2.01; Zn -0.98 1.99 -1.42; In 1.89 0.34 -1.89; Zn -2.64 0.24 1.25; O -1.84 0.36 -2.29; O 1.03 -0.52 2.82; O -0.41 1.97 2.36; O -2.41 2.00 -0.14; Zn 1.90 -2.46 -0.54; O -0.07 -3.06 1.15; O -1.86 -0.84 2.72", "imaginary_wavenumber_cm⁻¹": 318, "over_the_lowest_site_eV": {"r²SCAN": 1.19, "HSE06": 1.2, "DD-PBE0": 1.2, "HISS": 1.22, "HSE06, relaxed": 1.19}, "prefactor_from_r²SCAN's_lowest_site_THz": {"100 °C": 24.0, "200 °C": 24.0, "300 °C": 24.0, "400 °C": 24.0}, "share_of_the_network's_resistance_in_r²SCAN": {"100 °C": "2%", "400 °C": "1%"}, "sets_the_barrier_in": ["HSE06", "DD-PBE0", "HSE06, relaxed"]}, {"step": "the proton moves to another O", "top": "a saddle", "sites": ["In3", "In3"], "H_moves_Å": 3.55, "film's_change": {"furthest_move": "O by 0.99 Å", "move_over_0.5_Å": "1 O", "bonds_broken": "1 In–O", "bonds_made": "1 In–O and 1 Zn–O"}, "hydrogen": [{"nearest_O_Å": 1.191, "next_O_Å": 1.31, "between_those_O_Å": 2.42, "nearest_O's_metals": "In at 2.13 Å (6 O), In at 2.15 Å (5 O), In at 2.32 Å (5 O)", "Bader_charge_e": 0.6}], "atoms_within_3.5_Å_of_the_moving_H_xyz": "H 0.00 0.00 0.00; O -0.51 1.07 -0.08; O 0.93 -0.79 0.45; In 1.26 1.36 1.08; O -2.51 -0.90 0.50; O 1.19 0.33 -2.44; In -2.23 1.11 1.21; In 2.52 -0.62 -1.18; O -0.72 -2.23 -1.65; In 0.40 -2.89 0.07; Ga -2.31 -1.38 -1.23; In -1.53 1.83 -2.02; O 2.99 1.16 -0.05; O 0.01 1.94 2.73; O -2.24 -0.05 -2.52; Zn -0.28 -0.67 -3.36", "imaginary_wavenumber_cm⁻¹": 1110, "over_the_lowest_site_eV": {"r²SCAN": 1.02, "HSE06": 1.06, "DD-PBE0": 1.08, "HISS": 1.23, "HSE06, relaxed": 1.07}, "prefactor_from_r²SCAN's_lowest_site_THz": {"100 °C": 1600.0, "200 °C": 510.0, "300 °C": 260.0, "400 °C": 170.0}, "share_of_the_network's_resistance_in_r²SCAN": {"100 °C": "0%", "400 °C": "1%"}, "sets_the_barrier_in": ["HISS"]}], "long-range_barrier_eV": {"r²SCAN": 1.15, "HSE06": 1.2, "DD-PBE0": 1.2, "HISS": 1.23, "HSE06, relaxed": 1.19}, "its_range_across_methods": {"eV": 0.08, "percent_of_their_mean": 7}, "that_barrier_plus_the_lowest_site's_formation_energy_eV": {"r²SCAN": -0.32, "HSE06": -0.15, "DD-PBE0": 0.17, "HISS": 0.18, "HSE06, relaxed": -0.12}, "level_(+1/−1)_between_the_lowest_forms,_with_H⁻_alone_at_−1,_from_the_conduction_edge_eV": {"r²SCAN": 1.02, "HSE06": 0.95, "DD-PBE0": 0.63, "HISS": 0.64, "HSE06, relaxed": 0.91}, "that_level_with_the_lower_of_H⁻_and_a_hydroxyl_beside_two_trapped_electrons_eV": {"r²SCAN": 1.02, "HSE06": 0.95, "DD-PBE0": 0.63, "HISS": 0.64, "HSE06, relaxed": 0.91}, "methods_agree_on_that_one's_sign": true, "diffusivity": {"100 °C": {"log10_of_D_in_cm²/s": {"r²SCAN": -16.2, "HSE06": -16.8, "DD-PBE0": -16.9, "HISS": -17.5, "HSE06, relaxed": -16.8}, "range_in_decades": 1.4, "log10_of_D_at_the_edge": "the same", "proton's_over_deuteron's_in_r²SCAN": 1.6}, "200 °C": {"log10_of_D_in_cm²/s": {"r²SCAN": -13.0, "HSE06": -13.5, "DD-PBE0": -13.6, "HISS": -14.1, "HSE06, relaxed": -13.5}, "range_in_decades": 1.1, "log10_of_D_at_the_edge": "the same", "proton's_over_deuteron's_in_r²SCAN": 1.5}, "300 °C": {"log10_of_D_in_cm²/s": {"r²SCAN": -11.0, "HSE06": -11.4, "DD-PBE0": -11.4, "HISS": -12.0, "HSE06, relaxed": -11.4}, "range_in_decades": 1.0, "log10_of_D_at_the_edge": "the same", "proton's_over_deuteron's_in_r²SCAN": 1.5}, "400 °C": {"log10_of_D_in_cm²/s": {"r²SCAN": -9.6, "HSE06": -9.9, "DD-PBE0": -9.9, "HISS": -10.4, "HSE06, relaxed": -9.9}, "range_in_decades": 0.9, "log10_of_D_at_the_edge": "the same", "proton's_over_deuteron's_in_r²SCAN": 1.4}}, "Arrhenius_fit_of_D": {"activation_energy_eV": {"r²SCAN": 1.1, "HSE06": 1.15, "DD-PBE0": 1.15, "HISS": 1.18, "HSE06, relaxed": 1.15}, "log10_of_D0_in_cm²/s": {"r²SCAN": -1.3, "HSE06": -1.3, "DD-PBE0": -1.3, "HISS": -1.6, "HSE06, relaxed": -1.3}}, "notes": ["The defect was undone at 85 minima of charge +1, and the film gained under 0.05 eV at each."], "run_times": ["rough r²SCAN relaxations of a search, in our DFT code, 11 runs (168 atoms): 23 to 150 s each on 8 vCPUs (AMD EPYC, Intel Xeon).", "rough r²SCAN searches for saddles, from guesses or nudged elastic bands, with their descents, in our DFT code, 118 runs (169 atoms): 23 to 115 s each on one H200.", "rough r²SCAN relaxations of a search, in our DFT code, 80 runs (168 atoms): 8 to 24 s each on one H200.", "rough r²SCAN searches for saddles, from guesses or nudged elastic bands, with their descents, in our DFT code, 2 runs (169 atoms): 34 to 53 s each on one H100.", "rough r²SCAN searches for saddles, from guesses or nudged elastic bands, with their descents, in our DFT code, 10 runs (169 atoms): 133 to 606 s each on 8 vCPUs (AMD EPYC, Intel Xeon).", "r²SCAN relaxation and single point, in our DFT code, 6 runs (169 atoms): 14 to 19 s each on one H200.", "single points in HSE06, DD-PBE0, HISS, with the search for lower states, in our DFT code, 18 runs (169 atoms): 37 to 55 s each on one H200.", "HSE06 relaxation and single point, in our DFT code, 5 runs (169 atoms): 21 to 27 s each on one H200.", "the whole cell's rough r²SCAN force constants, by finite differences, in our DFT code, 18 runs (169 atoms): 134 to 199 s each on one H200.", "HSE06 relaxation and single point, in our DFT code (169 atoms): 22 s on one H100.", "r²SCAN saddle search and single point, in our DFT code, 12 runs (169 atoms): 13 to 28 s each on one H200.", "HSE06 saddle search and single point, in our DFT code, 12 runs (169 atoms): 28 to 48 s each on one H200.", "the molecule H₂ in each method, in our DFT code (2 atoms): 44 s on one H200.", "r²SCAN saddle search and single point, in our DFT code, 6 runs (169 atoms): 198 to 264 s each on 8 vCPUs (AMD EPYC).", "single points in HSE06, DD-PBE0, HISS, with the search for lower states, in our DFT code, 6 runs (169 atoms): 39 to 51 s each on one H100.", "HSE06 saddle search and single point, in our DFT code, 6 runs (169 atoms): 29 to 34 s each on one H100.", "the whole cell's rough r²SCAN force constants, by finite differences, in our DFT code, 6 runs (169 atoms): 140 to 187 s each on one H100."]}